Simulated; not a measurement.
{"formula": "ZrSnGe2O7", "space_group": "C2", "property": "refractive index and optical absorption", "method": {"name": "r²SCAN by independent particles, moved to HSE06's gap, without excitons, local fields, phonons or spin–orbit coupling", "program": "dft", "known_error": "In our tests on 54 crystals with direct gaps over 1.2 eV, it missed the refractive index measured below the gap by 3% on average, while Abbe numbers were about a quarter too high, and absorption near the edge was often only half the measured."}, "notes": ["Coordinates of k are in the reciprocal axes of the conventional cell.", "The remaining notes are on the crystal's structure and ground state.", "The gap in r²SCAN is typically 20 to 30% too narrow, by our tests."], "structure": {"cell": {"a": 7.2, "b": 8.723, "c": 4.869, "beta": 100.3}, "sites": [["Zr", "2a", 0, 0, 0], ["Sn", "2a", 0, 0.4004, 0], ["Ge", "4c", 0.2196, 0.6837, 0.432], ["O", "2b", 0, 0.6179, 0.5], ["O", "4c", 0.1255, 0.1995, 0.2478], ["O", "4c", 0.1892, 0.849, 0.2248], ["O", "4c", 0.1984, 0.0336, 0.7517]], "relaxed_in": "r²SCAN", "starting_structure": "a calculated one from the Open Quantum Materials Database"}, "values": {"refractive_index_at_long_wavelengths": 2.0, "electronic_permittivity": 4.02, "refractive_index_at_589_nm": 2.06, "refractive_index_at_589_nm_by_polarisation": {"nearly perpendicular to the ab plane": 2.03, "along b": 2.06, "at 3° from a": 2.1}, "birefringence_at_long_wavelengths": 0.07, "birefringence_at_589_nm": 0.077, "abbe_number": 24, "onset_of_direct_absorption_at_1_per_μm_eV": 4.16, "onset_above_band_gap_eV": 0.05, "onset_of_direct_absorption_at_10_per_μm_eV": 4.39, "direct_absorption_at_589_nm_per_μm": 0, "efficiency_of_an_ideal_solar_cell_0.5_μm_thick_by_direct_absorption_percent": 0.0}, "ground_state": {"method": "r²SCAN", "program": "dft", "energy_above_hull_meV_per_atom": 94, "magnetic_order": "none"}, "notes_on_the_results": {"notes": ["Every transition is moved up by 0.75 eV, which makes the least direct gap 4.16 eV, as in HSE06. The band gap in HSE06 is 4.11 eV, and without phonons nothing is absorbed between the two.", "The transition across r²SCAN's least direct gap, at the zone-boundary point k = (0, 0, 0.5), is allowed: its Kane energy 2|p|²/m is 1.12 eV, as a mean over polarisations.", "Some polarisation reaches 1 per μm at 4.16 eV, and at 4.34 eV all of them do, a spread of 0.18 eV. The first polarisation lies nearly perpendicular to the ab plane and the last nearly perpendicular to the bc plane, 86° apart.", "Up to 11 eV, the mean ε₂, smoothed, has peaks of 3.6 at 5.1 eV and 5.7 at 7.5 eV.", "The onsets share the error of HSE06's gap. In our tests on crystals other than halides to which it gave 4 to 6 eV, HSE06 missed 14 measured band gaps by 0.4 eV on average, nearly always too narrow, and 28 edges of absorption by as much, either way."]}, "run_times": {"this_property": ["HSE06 single point with band energies (11 atoms, 36 k-points, bands at 7 k-points): 21 s on 16 vCPUs (AMD EPYC).", "r²SCAN single point with independent-particle optics, 2 runs (11 atoms, 120 k-points): 29 s (1 k-point for the optics, 23 empty bands) and 5.3 min (39 empty bands) on 4 vCPUs (AMD EPYC).", "Together these used 29 vCPU-minutes."]}}